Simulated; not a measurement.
{"formula": "PbNi(SO4)2", "space_group": "C2/m", "property": "electric field gradients and quadrupole couplings", "method": {"name": "r²SCAN+U (U = 2.4 eV on Ni)", "program": "our DFT code", "known_error": "In our tests on 74 crystals, none a known magnet or with a U, 83 quadrupole couplings lay typically 10% from the measured ones, but small ones can be far off, and in four salts with nearly degenerate d orbitals Fe's Mössbauer splittings were mostly 1.6 to 3 times too large."}, "notes": ["The gradients are for atoms at rest. Vzz is the tensor's principal value of largest size. A coupling is the size of eQVzz/h, for the isotope's tabulated quadrupole moment Q (Stone, IAEA, INDC(NDS)-0833, 2021). A site's number counts its element's sites in the structure's order.", "Spin–orbit coupling is left out, which can move the gradients at and beside Pb. In our tests it moved some heavy elements' by next to nothing, and Bi's in Bi₂Se₃ by over half.", "The gradient at Ni is less sure than the known error says. In our repeats of gradients over 0.3 × 10²¹ V/m² that passed our other checks, our DFT code's and VASP's sizes differed by over a quarter at 17 of 48 sites of Ni and 12 of 44 of Ir, against 4% of all others.", "We haven't compared a gradient at Pb with measurement, so the known error doesn't cover it.", "The gradients are those of the magnetic state, whose order, uneven filling of the orbitals or slight distortion can give a site a gradient or an asymmetry that the structure's symmetry forbids. Where it makes a site's atoms differ, the largest is given. An NQR line leaves out the hyperfine field of that order, which would split it.", "The remaining notes are on the crystal's structure and ground state.", "In our tests on oxides of divalent Mn or Ni, the gap in r²SCAN with a U was mostly too narrow, by up to 1.8 eV.", "With spin–orbit coupling a gap in r²SCAN+U is usually too narrow, so it needn't be nearer the real one than the gap without.", "r²SCAN+U can choose the wrong magnetic order, or give one to a crystal that really has none."], "values": {"sites": {"Pb": {"Vzz_1e21_V_per_m2": -19.5, "asymmetry": 0.16}, "Ni": {"Vzz_1e21_V_per_m2": -1.84, "asymmetry": 0.15, "isotope": "61Ni", "quadrupole_coupling_size_MHz": 7.21, "highest_NQR_line_MHz": 3.62}, "S": {"Vzz_1e21_V_per_m2": -0.84, "asymmetry": 0.76, "isotope": "33S", "quadrupole_coupling_size_MHz": 1.4, "highest_NQR_line_MHz": 0.767}, "O1": {"Vzz_1e21_V_per_m2": 14.3, "asymmetry": 0.24, "Vzz_axis": "towards a neighbouring S", "isotope": "17O", "quadrupole_coupling_size_MHz": 8.86, "highest_NQR_line_MHz": 2.63}, "O2": {"Vzz_1e21_V_per_m2": 13.4, "asymmetry": 0.11, "Vzz_axis": "towards a neighbouring S", "isotope": "17O", "quadrupole_coupling_size_MHz": 8.3, "highest_NQR_line_MHz": 2.48}, "O3": {"Vzz_1e21_V_per_m2": 13.9, "asymmetry": 0.27, "Vzz_axis": "towards a neighbouring S", "isotope": "17O", "quadrupole_coupling_size_MHz": 8.61, "highest_NQR_line_MHz": 2.55}}}, "structure": {"cell": {"a": 8.098, "b": 5.214, "c": 7.424, "beta": 94.11}, "sites": [["Pb", "2a", 0, 0, 0], ["Ni", "2c", 0, 0, 0.5], ["S", "4i", 0.3704, 0, 0.7145], ["O", "4i", 0.245, 0, 0.5648], ["O", "4i", 0.3049, 0, 0.8959], ["O", "8j", 0.0226, 0.2673, 0.2961]], "relaxed_in": "r²SCAN+U (U = 2.4 eV on Ni)", "starting_structure": "a calculated one from the Alexandria database"}, "ground_state": {"method": "r²SCAN+U", "program": "our DFT code", "energy_above_hull_meV_per_atom": 7, "magnetic_order": "antiferromagnetic"}, "notes_on_the_results": {"notes": ["By Löwdin's projections, O1's p orbital along the axis of Vzz holds 1.47 electrons, and the two across it 1.79 each on average; O2's p orbital along the axis of Vzz holds 1.44 electrons, and the two across it 1.78 each on average; O3's p orbital along the axis of Vzz holds 1.46 electrons, and the two across it 1.80 each on average. These counts move charge from anions to cations, so they compare only between sites with like neighbours, and to about 0.03 electron. In our tests such counts followed large changes of a gradient, but not always those of about 10%."]}, "run_times": {"this_property": ["Our DFT code, r²SCAN+U single point with electric field gradients (24 atoms, 128 k-points, spin-polarised): 59 s on 16 vCPUs (Intel Xeon).", "Our DFT code, r²SCAN+U single point (24 atoms, 128 k-points, spin-polarised): 72 s on 16 vCPUs (Intel Xeon).", "Together these used 35 vCPU-minutes."]}}